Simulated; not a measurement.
{"material": "amorphous SiO₂/largely crystalline HfO₂ with an oxide layer of 50% Lu and 50% V", "family": "dipole layers between amorphous silica and largely crystalline hafnia", "design": {"dopant": "V", "codopant": "Lu", "share": 50}, "added_cations_1e14_per_cm2": {"Lu": 3.63, "V": 3.63}, "method": "Learned potentials made this structure. NEP89 quenched the two films, and PET-MAD relaxed them, and then, with every mass set to 25 u, melted the middle of the stack at 5000 K, held it at 3200 K for 4.5 ps, cooled it to 1400 K in 9 ps and then to 100 K, and relaxed it. r²SCAN at 500 eV (PAW, Γ point, dipole correction) then relaxed it for up to 12 steps, towards 0.12 eV/Å. Atoms tagged 0 stayed where the potentials put them, and those tagged 2 moved as one body. The undoped stacks' and crystalline oxides' values were calculated beforehand in the DFT code, with the same PAW files. A threshold shift is the vacuum step of a blank, which is the same stack with a layer of HfO₂, less this stack's.", "check_against_measurements": "This method missed its check: for six elements, differences between mean shifts were 0.32 V off, where 0.25 was allowed and predicting no change gives 0.44. That supports a large change's direction, and not its size. The other quantities are unchecked. No measured shift was compared for Lu. No measured shift was compared for V.", "limits": "There is no silicon channel, gate metal or fixed charge, and the layer was put at the interface by hand. The potentials have no explicit long-range electrostatics. PET-MAD's energies favour large dipoles more than r²SCAN's do, so it probably exaggerates differences between layers. The slab's free faces can set its gap. The melt's height is fixed by an assumed volume for each oxide, which the added thickness mostly repeats.", "note": "This is one small glass. Its step scatters from glass to glass by 0.6 to 1.2 V, depending on the layer, so only the mean of many is a prediction. A state's shares are as the DFT code divides it among the atoms, and another division would give other shares.", "zero_of_the_shifts": "The blank only adds HfO₂ to HfO₂, which should shift nothing, yet its vacuum step lies 0.26 ± 0.05 V from that of the stack with no layer, for an unknown cause. So the zero of these shifts is unsure by about that much, and those from the blank were mostly more negative than the measured ones. This layer's mean shift is negative from the blank and positive from the stack with no layer, so the calculation doesn't show which way it moves a threshold.", "threshold_shift_of_all_cells_V": {"mean": -0.132, "standard_error": 0.076, "cells": 128, "mean_from_the_stack_with_no_layer": 0.132}, "r2SCAN": {"vacuum_step_hafnia_less_silica_eV": 0.737, "slab_gap_eV": 1.386, "highest_filled_state_shares": {"O": 0.89, "Si": 0.0, "Hf": 0.06, "V": 0.0, "Lu": 0.05}, "lowest_empty_state_shares": {"O": 0.27, "Si": 0.01, "Hf": 0.01, "V": 0.71, "Lu": 0.0}, "threshold_shift_V": -2.256, "largest_force_left_eV_per_angstrom": 0.111, "dopants": {"Lu": {"effective_coordination_number": 5.84, "oxygen_bond_angstrom": 2.238, "share_of_its_oxygens_on_Si": 0.18, "share_of_its_oxygens_on_Hf": 0.77}, "V": {"effective_coordination_number": 3.8, "oxygen_bond_angstrom": 1.72, "share_of_its_oxygens_on_Si": 0.29, "share_of_its_oxygens_on_Hf": 0.29}}, "Si_O_Si_bridges": 43, "oxygens_on_one_Si": 9, "O_O_bonds": 0}, "structure_from_the_learned_potentials": {"cell_angstrom": [10.5, 10.5, 30.0], "elements": "O Si O Si O O O Si O O Si Si O O Si Si O Si O Si O O O O O O Si O O Si Si O Si O O O O O O O O O Si O Si Si Si Si O O O O O O O O Si Si O O O O Si Si O O Si O O O O Si O O Hf O Hf O O O O O O O Hf Hf O Hf O O O O O O O O O O O Hf O Hf O O O Hf Hf O Hf O Hf O O O O Hf O O O O O Hf Hf Hf O Hf O Hf O O O O O Hf Hf O Hf Hf Hf O Hf O Hf O O O V O O V O O O Lu O O O O O O O O Lu Lu V V Lu O", "tags": "100110101110011100010110001110011100100000011001011110001000101100111110121121111111111222122111222222212111222122212121222111112221211222211122111111111111111111111111", "positions_angstrom": [[5.963, 1.196, 12.72], [8.084, 5.656, 6.772], [2.458, 1.23, 7.968], [0.457, 1.59, 11.969], [4.181, 6.442, 10.168], [4.621, 7.228, 5.677], [2.517, 3.046, 9.981], [8.967, 0.831, 7.356], [8.186, 8.212, 13.032], [6.628, 8.746, 10.986], [2.857, 3.385, 11.521], [7.81, 8.662, 6.974], [7.625, 8.585, 8.607], [8.317, 6.868, 10.694], [3.105, 6.459, 11.458], [6.345, 8.959, 9.467], [8.011, 5.58, 8.4], [2.859, 3.557, 5.939], [8.404, 7.239, 6.445], [8.21, 8.285, 11.464], [5.014, 1.647, 7.415], [6.588, 10.304, 14.893], [9.56, 2.204, 11.432], [6.356, 9.006, 6.342], [0.539, 3.223, 8.137], [4.599, 8.04, 8.14], [5.836, 2.338, 11.595], [9.206, 4.465, 10.38], [3.595, 7.225, 12.764], [5.016, 5.669, 6.091], [3.93, 6.607, 8.567], [3.728, 8.359, 15.288], [1.226, 7.392, 9.393], [2.709, 4.949, 11.823], [9.648, 1.973, 6.408], [4.716, 5.544, 7.669], [0.847, 0.5, 10.83], [10.43, 6.488, 9.124], [6.643, 5.344, 6.007], [5.637, 10.237, 8.93], [2.336, 6.854, 8.324], [2.965, 3.714, 7.55], [6.07, 1.26, 8.562], [7.106, 3.347, 11.668], [3.555, 8.545, 13.733], [10.417, 3.417, 6.618], [4.815, 8.59, 6.611], [6.725, 9.447, 16.272], [9.85, 0.458, 8.651], [9.266, 9.336, 10.75], [4.19, 0.813, 14.95], [1.704, 2.571, 12.303], [1.799, 7.207, 10.878], [3.967, 4.629, 5.344], [7.546, 1.38, 7.914], [0.984, 8.976, 9.216], [5.317, 0.27, 13.949], [3.644, 0.997, 6.826], [3.87, 9.921, 6.396], [9.304, 4.615, 6.387], [4.389, 3.017, 11.832], [1.226, 3.705, 5.635], [9.016, 5.875, 9.653], [8.704, 3.56, 11.607], [8.76, 9.914, 6.568], [3.258, 1.998, 5.579], [10.449, 10.057, 9.868], [4.668, 9.532, 13.081], [5.893, 1.952, 9.991], [7.147, 3.272, 14.646], [1.647, 8.594, 17.341], [2.073, 2.758, 8.503], [5.358, 3.416, 17.026], [3.377, 9.156, 22.834], [5.057, 3.838, 19.229], [6.75, 7.703, 18.773], [1.625, 8.041, 23.12], [0.073, 7.796, 19.155], [9.862, 3.382, 15.44], [8.572, 5.223, 20.773], [1.046, 0.356, 15.907], [8.669, 2.237, 20.913], [5.034, 2.577, 20.983], [3.624, 5.188, 18.884], [5.19, 9.157, 19.304], [3.44, 6.358, 20.521], [3.539, 7.891, 19.187], [10.375, 0.128, 24.222], [8.624, 4.226, 24.648], [5.123, 4.226, 24.656], [10.25, 5.222, 18.792], [8.627, 1.42, 24.597], [1.627, 9.48, 24.646], [5.28, 7.825, 20.989], [7.902, 4.391, 16.781], [1.598, 0.06, 20.626], [10.374, 9.156, 22.833], [8.624, 9.478, 24.648], [5.124, 6.669, 24.599], [3.376, 5.376, 24.224], [10.372, 1.379, 22.638], [3.377, 0.125, 24.225], [1.622, 6.67, 24.591], [10.0, 10.358, 19.019], [1.621, 1.422, 24.595], [8.652, 8.766, 18.942], [0.021, 1.365, 20.448], [7.24, 10.091, 19.674], [6.875, 0.126, 24.225], [3.377, 3.906, 22.834], [8.623, 2.79, 23.122], [10.35, 2.416, 18.659], [6.871, 3.907, 22.835], [3.377, 1.379, 22.642], [5.125, 9.477, 24.652], [10.388, 6.298, 20.54], [6.87, 6.63, 22.643], [6.741, 5.23, 18.774], [6.872, 9.158, 22.832], [1.577, 2.562, 20.933], [10.374, 6.628, 22.638], [8.624, 8.041, 23.122], [6.873, 5.375, 24.226], [1.804, 8.979, 19.344], [8.952, 7.192, 17.468], [7.27, 6.413, 17.079], [0.255, 7.015, 15.258], [0.579, 6.842, 17.198], [1.628, 4.228, 24.648], [3.376, 6.629, 22.641], [5.128, 1.42, 24.601], [6.782, 2.613, 19.12], [8.626, 6.667, 24.592], [3.301, 1.274, 20.41], [6.854, 6.405, 20.53], [10.376, 3.904, 22.833], [5.125, 8.039, 23.124], [1.626, 2.79, 23.121], [10.376, 5.376, 24.222], [1.676, 5.312, 17.055], [6.735, 1.292, 20.566], [1.71, 7.781, 21.038], [5.124, 2.789, 23.125], [6.873, 1.381, 22.641], [8.581, 7.82, 20.85], [5.471, 9.782, 17.306], [0.73, 10.129, 14.377], [0.107, 0.914, 13.382], [6.582, 7.854, 15.965], [8.692, 4.204, 14.701], [5.199, 5.229, 20.834], [2.037, 9.3, 13.597], [8.177, 9.72, 17.042], [9.715, 0.895, 17.141], [4.995, 0.106, 20.673], [3.409, 2.593, 18.93], [8.417, 5.991, 14.902], [3.335, 10.354, 18.756], [9.143, 4.202, 13.017], [10.278, 6.716, 12.798], [7.779, 1.751, 16.873], [9.899, 9.178, 14.562], [8.6, 3.848, 19.131], [1.722, 4.093, 18.728], [9.527, 7.274, 14.071], [6.846, 3.043, 16.381], [3.352, 10.037, 16.498], [1.658, 5.303, 20.569]]}, "structure_after_r2SCAN": {"cell_angstrom": [10.5, 10.5, 30.0], "elements": "O Si O Si O O O Si O O Si Si O O Si Si O Si O Si O O O O O O Si O O Si Si O Si O O O O O O O O O Si O Si Si Si Si O O O O O O O O Si Si O O O O Si Si O O Si O O O O Si O O Hf O Hf O O O O O O O Hf Hf O Hf O O O O O O O O O O O Hf O Hf O O O Hf Hf O Hf O Hf O O O O Hf O O O O O Hf Hf Hf O Hf O Hf O O O O O Hf Hf O Hf Hf Hf O Hf O Hf O O O V O O V O O O Lu O O O O O O O O Lu Lu V V Lu O", "tags": "100110101110011100010110001110011100100000011001011110001000101100111110121121111111111222122111222222212111222122212121222111112221211222211122111111111111111111111111", "positions_angstrom": [[6.137, 1.218, 12.619], [8.084, 5.656, 6.772], [2.458, 1.23, 7.968], [0.491, 1.582, 11.936], [4.201, 6.403, 10.149], [4.621, 7.228, 5.677], [2.535, 3.061, 9.972], [8.967, 0.831, 7.356], [8.398, 8.145, 13.071], [6.775, 8.88, 11.06], [2.888, 3.383, 11.524], [7.81, 8.662, 6.974], [7.625, 8.585, 8.607], [8.318, 6.928, 10.662], [3.145, 6.452, 11.45], [6.455, 9.058, 9.555], [8.011, 5.58, 8.4], [2.859, 3.557, 5.939], [8.404, 7.239, 6.445], [8.329, 8.305, 11.518], [5.014, 1.647, 7.415], [6.895, 10.31, 14.71], [9.599, 2.204, 11.383], [6.356, 9.006, 6.342], [0.539, 3.223, 8.137], [4.599, 8.04, 8.14], [5.904, 2.39, 11.564], [9.236, 4.51, 10.43], [3.734, 7.245, 12.687], [5.016, 5.669, 6.091], [3.93, 6.607, 8.567], [4.031, 8.358, 15.184], [1.231, 7.391, 9.4], [2.748, 4.947, 11.828], [9.648, 1.973, 6.408], [4.716, 5.544, 7.669], [0.927, 0.561, 10.744], [10.43, 6.488, 9.124], [6.643, 5.344, 6.007], [5.637, 10.237, 8.93], [2.336, 6.854, 8.324], [2.965, 3.714, 7.55], [6.07, 1.26, 8.562], [7.152, 3.424, 11.653], [3.784, 8.57, 13.648], [10.417, 3.417, 6.618], [4.815, 8.59, 6.611], [7.118, 9.513, 16.119], [9.85, 0.458, 8.651], [9.354, 9.364, 10.779], [4.457, 0.809, 14.845], [1.728, 2.569, 12.296], [1.839, 7.204, 10.868], [3.967, 4.629, 5.344], [7.546, 1.38, 7.914], [0.984, 8.976, 9.216], [5.574, 0.258, 13.848], [3.644, 0.997, 6.826], [3.87, 9.921, 6.396], [9.304, 4.615, 6.387], [4.424, 2.998, 11.808], [1.226, 3.705, 5.635], [9.014, 5.89, 9.667], [8.763, 3.565, 11.645], [8.76, 9.914, 6.568], [3.258, 1.998, 5.579], [10.494, 10.084, 9.862], [4.905, 9.53, 12.971], [5.939, 2.003, 9.959], [7.349, 3.323, 14.814], [2.044, 8.713, 17.197], [2.073, 2.758, 8.503], [5.595, 3.568, 17.018], [3.809, 9.378, 22.712], [5.458, 4.077, 19.186], [7.174, 7.891, 18.653], [2.057, 8.264, 22.998], [0.48, 7.99, 19.016], [9.989, 2.989, 15.455], [9.008, 5.464, 20.702], [1.239, 0.416, 15.776], [9.073, 2.453, 20.777], [5.515, 2.787, 20.862], [4.041, 5.399, 18.799], [5.625, 9.343, 19.181], [3.859, 6.592, 20.418], [3.952, 8.104, 19.058], [10.808, 0.351, 24.101], [9.056, 4.448, 24.527], [5.555, 4.448, 24.534], [10.684, 5.431, 18.696], [9.059, 1.643, 24.476], [2.06, 9.702, 24.524], [5.71, 8.054, 20.862], [8.358, 4.382, 16.836], [2.008, 0.259, 20.494], [10.807, 9.378, 22.711], [9.056, 9.7, 24.527], [5.557, 6.891, 24.477], [3.809, 5.598, 24.103], [10.804, 1.601, 22.516], [3.809, 0.348, 24.103], [2.054, 6.892, 24.47], [10.397, 10.555, 18.877], [2.053, 1.644, 24.473], [9.068, 8.947, 18.775], [0.433, 1.55, 20.324], [7.669, 10.315, 19.508], [7.308, 0.349, 24.103], [3.81, 4.128, 22.712], [9.056, 3.013, 23.001], [10.734, 2.617, 18.54], [7.303, 4.129, 22.713], [3.809, 1.602, 22.521], [5.558, 9.699, 24.53], [10.812, 6.536, 20.442], [7.302, 6.852, 22.521], [7.164, 5.411, 18.718], [7.305, 9.38, 22.711], [1.972, 2.762, 20.798], [10.807, 6.851, 22.516], [9.056, 8.264, 23.0], [7.306, 5.597, 24.105], [2.194, 9.182, 19.21], [9.35, 7.288, 17.345], [7.685, 6.495, 16.964], [0.58, 6.86, 15.129], [0.983, 6.94, 17.097], [2.06, 4.45, 24.526], [3.809, 6.852, 22.519], [5.561, 1.642, 24.479], [7.205, 2.809, 18.877], [9.059, 6.89, 24.471], [3.718, 1.453, 20.306], [7.285, 6.633, 20.43], [10.808, 4.126, 22.712], [5.557, 8.261, 23.002], [2.059, 3.013, 22.999], [10.808, 5.598, 24.1], [2.106, 5.443, 16.961], [7.167, 1.502, 20.42], [2.123, 8.014, 20.904], [5.556, 3.011, 23.003], [7.306, 1.603, 22.519], [9.007, 8.053, 20.717], [5.858, 9.846, 17.145], [0.935, 10.105, 14.311], [0.141, 0.784, 13.275], [6.998, 7.917, 15.834], [8.904, 4.058, 14.802], [5.615, 5.461, 20.761], [2.291, 9.356, 13.52], [8.584, 9.788, 16.854], [9.99, 1.164, 16.988], [5.434, 0.326, 20.522], [3.826, 2.801, 18.886], [8.682, 5.901, 14.928], [3.734, 10.551, 18.623], [9.257, 4.091, 13.077], [10.395, 6.541, 12.709], [7.84, 1.602, 16.79], [10.222, 9.028, 14.541], [9.055, 4.075, 19.094], [2.14, 4.262, 18.679], [9.782, 7.144, 14.038], [7.134, 3.093, 16.637], [3.73, 10.043, 16.421], [2.082, 5.534, 20.479]]}, "run_times": ["melt and quench of 2 cells with the learned potential PET-MAD, 64 runs (168 atoms): 2,407 to 5,410 s each on 4 vCPUs (AMD EPYC, Intel Xeon).", "r²SCAN relaxation, 128 runs (168 atoms): 108 to 1,601 s each on 16 vCPUs (AMD EPYC, Intel Xeon).", "HSE06 single point, 4 runs (168 atoms): 664 to 1,218 s each on 16 vCPUs (AMD EPYC, Intel Xeon)."]}